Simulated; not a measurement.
{"formula": "FeAu2", "space_group": "I4/mmm", "property": "optical response and colour of a metal", "method": {"name": "r²SCAN", "program": "dft", "known_error": "In our tests on 21 metals, its reflectance near 633 nm missed the measured one by 4 percentage points in the median, but by 19 to 28 in copper, TiN and AuAl₂, and in an earlier test by 38 in VN."}, "notes": ["The spectrum is that of independent particles, without local fields or spin–orbit coupling. The free electrons' damping isn't calculated, but taken as 0.1 eV. The transitions between bands are smeared by 0.1 eV, and their lifetimes, which would smooth peaks and dips, are left out.", "A reflectance is a flat surface's at normal incidence, and the colour is that of its mirror reflection in daylight. They and ε are means over polarisations. The film is free-standing and has that mean ε, and the sunlight is AM1.5G. The sphere is far smaller than the wavelength, and a value for a range is a mean over photon energy. The dip is the lowest clear local minimum from 390 to 750 nm, and its place is only rough.", "r²SCAN puts the filled d bands of Au too high, so any transitions from them begin too low, in a true metal by some tenths of an eV. These are the figures of the magnetic order that is given, and can change much with that order. The plasma energy and colour can be far off if the moments are false.", "The lowest plasmon is taken as the first energy at which ε₁ rises through zero with an ε₂ under 2, or under 5 if that zero is sharp.", "The remaining notes are on the crystal's structure and ground state.", "r²SCAN puts the magnetic metals Cr, Fe and Co too low in energy beside many of their compounds, so one that has been made can seem unstable, most of all where that element is among its competing phases.", "r²SCAN can give a metal moments that are too large, or that the real one lacks, and can choose the wrong order."], "structure": {"cell": {"a": 2.839, "c": 11.892}, "sites": [["Fe", "2a", 0, 0, 0], ["Au", "4e", 0, 0, 0.3443]], "relaxed_in": "r²SCAN", "starting_structure": "a calculated one from the Alexandria database"}, "values": {"unscreened_plasma_energy_of_free_electrons_eV": 5.47, "least_unscreened_plasma_energy_over_polarisations_eV": 3.92, "polarisation_of_plasmon_and_onset": "across c", "lowest_plasmon_eV": null, "interband_onset_eV": null, "reflectance_percent": {"450 nm": 63, "550 nm": 60, "633 nm": 66, "650 nm": 66}, "permittivity_at_633_nm": {"ε1": -11, "ε2": 20}, "dip_in_reflectance": {"wavelength_nm": 540, "reflectance_percent": 60}, "interband_ε2": {"0.5 eV": 83, "0.75 eV": 70, "1 eV": 44, "1.25 eV": 33, "1.5 eV": 23, "2 eV": 18, "3 eV": 8.4, "5 eV": 6.7}, "plasmonic_quality_−ε1/ε2_at_633_nm": 0.58, "colour_CIELAB": {"L*": 83, "a*": 2, "b*": -1, "C*": 2}, "sunlight_absorbed_by_an_opaque_piece_percent": 31, "daylight_through_a_10_nm_film_percent": 24, "width_of_hyperbolic_range_eV": 0.0, "absorption_of_a_small_sphere_in_water_um2_per_um3": {"400 to 700 nm": 19, "700 to 1350 nm": 3.9}, "mean_interband_ε2_from_800_to_2500_nm": 49}, "ground_state": {"method": "r²SCAN", "program": "dft", "energy_above_hull_meV_per_atom": 51, "magnetic_order": "antiferromagnetic"}, "notes_on_the_results": {"notes": ["The free electrons' plasma energy is 5.47 eV (6.1 across c and 3.9 along c). The plasmon is given for light polarised across c, where the crystal conducts best. That polarisation's ε₁ first rises through zero at 8.59 eV, but with an ε₂ of 2.8 that is too damped to count as a plasmon. With such a loss a zero counts only if its width is under a fifth of its energy, and this one's width is 7.75 eV. That polarisation has no plasmon up to 24 eV.", "For light polarised across c, the ε₂ of the transitions between bands is already over 1 at 0.3 eV, the lowest energy that is looked at, so no onset is given.", "At 633 nm, depending on the polarisation, it reflects 63% across c and 71% along c, a contrast of 8 points.", "The absorption of a small sphere of it in water has no strong, clear peak between 0.5 and 5 eV, but rises to 76 μm² per μm³ by 5 eV. The sphere's plasmon needs ε₁ near −3.5 and a small ε₂.", "From 7.46 eV to 8 eV, the highest that is looked at, ε₁ is negative for one polarisation and positive for another, and that is the widest of several such stretches. But to count as hyperbolic it has to be larger in size than ε₂ in both, and no such range is 0.05 eV wide. Within that stretch it comes nearest at 7.92 eV, where ε is −0.48 + 3.3i across c and 0.15 + 3.4i along c."]}, "run_times": {"this_property": ["r²SCAN single point with independent-particle optics (6 atoms, 2,304 k-points, 97 bands, k·p interpolation between the k-points, spin-polarised): 52 s on 16 vCPUs (AMD EPYC)."]}}